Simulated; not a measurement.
{"formula": "Sc2TiSnN", "space_group": "P4/mmm", "property": "Mössbauer parameters", "of": {"nucleus": "119Sn"}, "method": {"name": "r²SCAN", "program": "dft", "known_error": "In our tests its isomer shifts missed 27 measured ones by 0.12 mm/s on average, and its splittings were typically a quarter off, and too large for tin(II)."}, "notes": ["The parameters are for atoms at rest. Velocities are for the γ ray of 23.87 keV. The splitting has the sign of eQVzz, for the excited level's tabulated quadrupole moment Q of −132 mb (Stone, IAEA, INDC(NDS)-0833, 2021).", "The hyperfine field rests on the calculated magnetic order, leaves out its orbital and dipolar parts, and isn't given as a value. At Sb in Pd₂MnSb it was 15% too large (Phys. Rev. C 13, OSTI 7362589).", "The isomer shift is against CaSnO₃ or SnO₂, from the density at the nucleus by a straight line that is fitted to the measured shifts of 27 sites. How well it ranks similar crystals hasn't been tested.", "Spin–orbit coupling is left out, which can move the gradients at and beside Sn. In our tests it moved some heavy elements' by next to nothing, and Bi's in Bi₂Se₃ by over half.", "The gradients are those of the magnetic state, whose order, uneven filling of the orbitals or slight distortion can give a site a gradient or an asymmetry that the structure's symmetry forbids.", "The remaining notes are on the crystal's structure and ground state.", "r²SCAN can give a metal moments that are too large, or that the real one lacks, and can choose the wrong order."], "values": {"sites": {"Sn": {"isomer_shift_mm_per_s": 1.59, "quadrupole_splitting_mm_per_s": 0.21, "Vzz_1e21_V_per_m2": -2.49, "asymmetry": 0, "Vzz_axis": "along c", "contact_hyperfine_field_T": null}}}, "structure": {"cell": {"a": 4.509, "c": 4.122}, "sites": [["Sc", "2e", 0, 0.5, 0.5], ["Ti", "1a", 0, 0, 0], ["Sn", "1c", 0.5, 0.5, 0], ["N", "1b", 0, 0, 0.5]], "relaxed_in": "r²SCAN", "starting_structure": "a calculated one from the Alexandria database"}, "ground_state": {"method": "r²SCAN", "program": "dft", "energy_above_hull_meV_per_atom": 63, "magnetic_order": "antiferromagnetic"}, "notes_on_the_results": {"notes": ["At Sn the calculation gives a contact hyperfine field of zero.", "By Löwdin's projections, Sn's valence shell holds 1.38 s and 3.45 p electrons, of which the p orbital along the axis of Vzz holds 1.15 electrons, and the two across it 1.15 each on average. These counts move charge from anions to cations, so they compare only between sites with like neighbours, and to about 0.03 electron. In our tests an imbalance of under 0.2 electron followed the gradient poorly. In a few test crystals an s electron was worth about +3.6 mm/s of shift, and a p electron −0.4."]}, "run_times": {"this_property": ["r²SCAN single point with electric field gradients, 2 runs (10 atoms, spin-polarised): 30 s (1,152 k-points) and 63 s (2,400 k-points) on 16 vCPUs (AMD EPYC).", "r²SCAN single point (10 atoms, 8×8×8 k-mesh, spin-polarised): 67 s on 4 vCPUs (AMD EPYC).", "Together these used 29 vCPU-minutes."]}}